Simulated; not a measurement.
{"formula": "BaUON2", "space_group": "P4/mmm", "property": "refractive index and optical absorption", "method": {"name": "r²SCAN with spin–orbit coupling, by independent particles, with the shift that would give HSE06's gap without the coupling, and without excitons, local fields or phonons", "program": "dft", "known_error": "In our tests it missed 15 measured gaps of compounds of Tl, Pb or Bi by 0.4 eV on average, mostly too low, and eight refractive indices were 4% too high."}, "notes": ["Each transition is smeared by 0.1 eV, which limits how well an onset is placed.", "The remaining notes are on the crystal's structure and ground state.", "In our tests against measurement, r²SCAN bound U₂N₃ too strongly, by 0.12 to 0.15 eV per atom, though it had UN's formation energy right.", "The ground state's two gaps alone don't show whether spin–orbit coupling has inverted the bands.", "With spin–orbit coupling a gap in r²SCAN is usually too narrow, unless the bands are inverted, so it needn't be nearer the real one than the gap without."], "caution": "Some of these results are doubtful; see the notes after them.", "values": {"refractive_index_at_long_wavelengths": 2.87, "electronic_permittivity": 8.25, "refractive_index_at_589_nm": 3.08, "refractive_index_at_589_nm_by_polarisation": {"across c": 3.3, "along c": 2.6}, "birefringence_at_long_wavelengths": 0.681, "birefringence_at_589_nm": 0.703, "abbe_number": null, "onset_of_direct_absorption_at_1_per_μm_eV": 1.23, "onset_above_band_gap_eV": 0.08, "onset_of_direct_absorption_at_10_per_μm_eV": 2.18, "direct_absorption_at_589_nm_per_μm": 8.6, "efficiency_of_an_ideal_solar_cell_0.5_μm_thick_by_direct_absorption_percent": 30.9}, "structure": {"cell": {"a": 4.257, "c": 4.461}, "sites": [["Ba", "1a", 0, 0, 0], ["U", "1d", 0.5, 0.5, 0.5], ["O", "1c", 0.5, 0.5, 0], ["N", "2e", 0, 0.5, 0.5]], "relaxed_in": "r²SCAN", "starting_structure": "a calculated one from the Alexandria database"}, "ground_state": {"method": "r²SCAN", "program": "dft", "energy_above_hull_meV_per_atom": 0, "magnetic_order": "none"}, "notes_on_the_results": {"notes": ["Every transition is moved up by 0.71 eV, which without the coupling would make the least direct gap 1.44 eV, as in HSE06. The coupling narrows r²SCAN's least direct gap by 0.28 eV, to 0.44 eV, which the shift makes 1.15 eV. The band gap is taken as 1.15 eV too, since the change in r²SCAN's would leave the one in HSE06 at 1.17 eV, above that direct gap.", "Some polarisation reaches 1 per μm at 1.20 eV, and at 2.32 eV all of them do, a spread of 1.12 eV. By axis, it is first reached at 1.20 eV across c and 2.32 eV along c.", "Up to 8 eV, the mean ε₂, smoothed by 0.1 eV, has a peak of 9.6 at 5.7 eV.", "Light of 589 nm lies above the direct gap, so the index there is the real part of a complex one, which we haven't tested and which can change fast with the wavelength. The mean index doesn't rise from 656 nm to 486, where it is 3.01 and 3.00, so it has no Abbe number.", "Sunlight (AM1.5G) offers 42.2 mA/cm² above the band gap of 1.15 eV, of which a film 500 nm thick on a mirror, with no reflection at its front, absorbs 39.1. With only the radiative loss of a perfect absorber with that gap, a film's efficiency would be 30.9%. That is as uncertain as the absorption near the edge.", "Without the coupling, by the same functional and shift, absorption would reach 1 per μm at 1.69 eV, which is 0.25 eV above its band gap of 1.44 eV; the spread between polarisations would be 0.85 eV; at 589 nm the absorption would be 16 per μm and the index 3.13; a film's efficiency would be 24.8%.", "With an empty 5f shell, the real absorption can begin far under HSE06's gap. UO₃'s begins about 1 eV under it (Wei et al., Chem. Sci. 16, 6744, 2025), and uranyl salts absorb from 2.5 eV (Skrodzki et al., Sci. Rep. 8, 11629, 2018), though our HSE06 gives UO₂F₂ a gap of 5.0 eV. The shift exceeds the unshifted direct gap with the coupling, so the strength of the absorption near the edge is uncertain. r²SCAN misplaces the f levels of uranium, so the transitions from or to them are unreliable.", "The remaining notes are on the crystal's structure and ground state.", "At its size, the gap in r²SCAN is typically 20 to 40% too narrow, by our tests, and can be under half the real one."]}, "run_times": {"this_property": ["r²SCAN single point (5 atoms, 108 k-points): 5 s on 4 vCPUs (Intel Xeon).", "HSE06 single point with band energies (5 atoms, 216 k-points, bands at 3 k-points): 32 s on 16 vCPUs (Intel Xeon).", "r²SCAN+SOC single point with band energies (5 atoms, 192 k-points, with a search for the band edges over many further k-points): 5 s on 16 vCPUs (AMD EPYC).", "r²SCAN+SOC ground state and band symmetries (5 atoms, 6×6×6 k-mesh): 12 s on 16 vCPUs (Intel Xeon).", "r²SCAN+SOC single point with independent-particle optics (5 atoms, 384 k-points, 48,000-point k-mesh for the optics, 70 empty bands): 18 min on 32 vCPUs (Intel Xeon).", "r²SCAN single point with independent-particle optics (5 atoms, 384 k-points, 48,000-point k-mesh for the optics, 55 bands): 75 s on 16 vCPUs (Intel Xeon).", "r²SCAN single point with independent-particle optics (5 atoms, 392 k-points, 196-point k-mesh for the optics, 55 bands, k·p interpolation between the k-points): 36 s on 4 vCPUs (Intel Xeon).", "Together these used 10 vCPU-hours."]}}